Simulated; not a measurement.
{"material": "amorphous SiO₂/largely crystalline HfO₂ with an oxide layer of 75% Ta and 25% Cs", "family": "dipole layers between amorphous silica and largely crystalline hafnia", "design": {"dopant": "Ta", "codopant": "Cs", "share": 25}, "added_cations_1e14_per_cm2": {"Cs": 1.81, "Ta": 5.44}, "method": "Learned potentials made this structure. NEP89 quenched the two films, and PET-MAD relaxed them, and then, with every mass set to 25 u, melted the middle of the stack at 5000 K, held it at 3200 K for 4.5 ps, cooled it to 1400 K in 9 ps and then to 100 K, and relaxed it. r²SCAN at 500 eV (PAW, Γ point, dipole correction) then relaxed it for up to 12 steps, towards 0.12 eV/Å. Atoms tagged 0 stayed where the potentials put them, and those tagged 2 moved as one body. The undoped stacks' and crystalline oxides' values were calculated beforehand in the DFT code, with the same PAW files. A threshold shift is the vacuum step of a blank, which is the same stack with a layer of HfO₂, less this stack's.", "check_against_measurements": "This method missed its check: for six elements, differences between mean shifts were 0.32 V off, where 0.25 was allowed and predicting no change gives 0.44. That supports a large change's direction, and not its size. The other quantities are unchecked. No measured shift was compared for Cs.", "limits": "There is no silicon channel, gate metal or fixed charge, and the layer was put at the interface by hand. The potentials have no explicit long-range electrostatics. PET-MAD's energies favour large dipoles more than r²SCAN's do, so it probably exaggerates differences between layers. The slab's free faces can set its gap. The melt's height is fixed by an assumed volume for each oxide, which the added thickness mostly repeats.", "note": "This is one small glass. Its step scatters from glass to glass by 0.6 to 1.2 V, depending on the layer, so only the mean of many is a prediction. A state's shares are as the DFT code divides it among the atoms, and another division would give other shares.", "zero_of_the_shifts": "The blank only adds HfO₂ to HfO₂, which should shift nothing, yet its vacuum step lies 0.26 ± 0.05 V from that of the stack with no layer, for an unknown cause. So the zero of these shifts is unsure by about that much, and those from the blank were mostly more negative than the measured ones.", "threshold_shift_of_all_cells_V": {"mean": -0.837, "standard_error": 0.093, "cells": 128, "mean_from_the_stack_with_no_layer": -0.572}, "r2SCAN": {"vacuum_step_hafnia_less_silica_eV": -0.844, "slab_gap_eV": 3.509, "highest_filled_state_shares": {"O": 0.95, "Si": 0.04, "Hf": 0.0, "Ta": 0.0, "Cs": 0.01}, "lowest_empty_state_shares": {"O": 0.33, "Si": 0.01, "Hf": 0.05, "Ta": 0.6, "Cs": 0.0}, "threshold_shift_V": -0.836, "largest_force_left_eV_per_angstrom": 0.091, "dopants": {"Cs": {"effective_coordination_number": 5.7, "oxygen_bond_angstrom": 3.128, "share_of_its_oxygens_on_Si": 0.86, "share_of_its_oxygens_on_Hf": 0.21}, "Ta": {"effective_coordination_number": 4.88, "oxygen_bond_angstrom": 1.936, "share_of_its_oxygens_on_Si": 0.31, "share_of_its_oxygens_on_Hf": 0.5}}, "Si_O_Si_bridges": 41, "oxygens_on_one_Si": 14, "O_O_bonds": 0}, "structure_from_the_learned_potentials": {"cell_angstrom": [10.5, 10.5, 30.0], "elements": "O O Si O O Si O Si Si O O O Si O O O O O O O O O O Si O O O O O Si Si O Si Si O O O O Si O O O O Si Si O Si Si Si O O Si Si O Si O O O Si O O O Si O Si O O Si O O O Si O O Hf O O O Hf O Hf O O O O O O Hf O O Hf O O O O O Hf O Hf O Hf O Hf O Hf Hf O Hf Hf Hf O Hf O O Hf O O Hf O Hf O Hf O O O O O O O O Hf Hf O Hf O O O O Hf O Hf O O O O O Ta O O O Ta O O O O O Ta O Cs Cs Ta O Ta O O O O Ta", "tags": "101110010000011110111100011001100101111000100010100000101101001000011010121221211211122112111121122211222212222121212122112212211112111222211212111111111111111111111111", "positions_angstrom": [[7.059, 8.519, 11.53], [4.267, 9.809, 8.831], [9.489, 2.796, 10.463], [0.942, 8.628, 15.781], [7.898, 1.043, 17.832], [1.011, 0.326, 6.784], [6.202, 9.382, 6.91], [7.942, 7.9, 15.342], [4.406, 6.244, 7.252], [1.91, 1.123, 5.682], [3.037, 5.492, 7.643], [6.726, 3.792, 5.223], [10.164, 8.204, 6.671], [1.154, 6.432, 9.961], [6.552, 7.359, 14.697], [2.677, 1.492, 9.918], [8.301, 3.316, 11.475], [7.624, 4.59, 7.641], [1.916, 9.919, 10.624], [1.58, 1.607, 12.443], [10.474, 4.09, 10.64], [10.427, 1.454, 10.642], [8.337, 10.475, 7.901], [10.288, 6.881, 9.212], [7.386, 8.302, 8.949], [2.155, 4.084, 9.462], [9.199, 8.155, 14.33], [5.408, 3.419, 7.504], [9.9, 5.67, 8.206], [1.476, 1.026, 10.968], [1.388, 0.858, 13.871], [10.489, 1.35, 7.489], [3.357, 1.663, 6.209], [1.372, 4.95, 10.599], [8.288, 2.269, 6.569], [1.908, 5.263, 14.77], [2.068, 5.295, 12.061], [5.796, 9.448, 19.272], [7.703, 7.592, 10.464], [9.252, 4.658, 5.719], [2.946, 2.609, 7.49], [0.332, 9.541, 6.058], [3.598, 6.96, 13.802], [2.288, 4.052, 7.818], [7.985, 3.82, 6.251], [8.599, 2.178, 9.205], [7.077, 4.434, 11.318], [4.647, 9.438, 7.29], [2.809, 10.462, 9.31], [0.233, 6.815, 6.036], [1.908, 10.267, 8.008], [6.268, 4.406, 8.494], [8.918, 1.454, 7.807], [4.84, 5.424, 5.886], [9.412, 4.035, 20.148], [10.433, 8.205, 8.285], [0.476, 10.004, 13.615], [6.258, 3.842, 10.01], [7.622, 9.087, 7.564], [9.302, 7.284, 10.4], [4.16, 0.255, 6.437], [5.475, 5.844, 8.461], [0.3, 8.515, 14.304], [4.175, 7.852, 7.043], [10.364, 5.351, 6.674], [8.543, 8.26, 6.511], [1.026, 4.237, 6.817], [2.17, 6.21, 13.495], [1.018, 7.371, 13.401], [4.233, 2.712, 5.293], [6.392, 4.358, 12.822], [5.255, 3.833, 5.908], [3.21, 2.339, 19.188], [6.668, 0.604, 24.717], [7.009, 2.325, 20.693], [6.671, 4.104, 24.727], [1.416, 0.602, 24.718], [0.691, 2.051, 18.876], [2.712, 9.344, 24.348], [0.517, 9.448, 19.094], [6.824, 5.873, 20.559], [9.438, 2.352, 22.958], [2.531, 0.826, 16.83], [4.974, 5.297, 15.451], [4.583, 9.351, 15.214], [9.109, 7.604, 24.77], [6.716, 5.85, 22.765], [4.208, 4.075, 19.59], [5.55, 4.124, 21.146], [6.713, 9.354, 22.76], [1.463, 5.809, 20.491], [0.266, 0.653, 21.064], [5.457, 7.855, 17.242], [8.083, 7.368, 20.729], [6.717, 2.36, 22.763], [0.651, 1.814, 14.942], [4.208, 0.784, 15.67], [1.464, 5.848, 22.765], [2.715, 2.348, 24.351], [6.668, 7.605, 24.719], [7.222, 9.112, 20.732], [8.106, 4.308, 21.082], [7.964, 9.35, 24.344], [4.184, 9.346, 22.958], [0.05, 0.602, 23.244], [7.965, 2.35, 24.348], [7.635, 5.191, 18.624], [7.965, 5.851, 24.35], [2.713, 5.846, 24.353], [0.05, 7.601, 23.244], [3.858, 7.598, 24.775], [4.416, 0.725, 19.417], [3.863, 4.096, 24.777], [2.128, 3.533, 16.763], [5.299, 7.598, 23.248], [8.058, 0.513, 20.722], [4.187, 5.848, 22.965], [9.566, 0.599, 19.228], [1.416, 7.598, 24.72], [0.053, 4.101, 23.248], [0.243, 3.931, 21.115], [1.728, 9.142, 20.645], [9.109, 0.598, 24.769], [9.436, 9.352, 22.952], [5.544, 7.653, 21.005], [3.857, 0.593, 24.771], [1.467, 2.358, 22.764], [0.462, 7.523, 21.135], [2.734, 4.156, 20.944], [2.843, 0.432, 20.79], [4.509, 7.762, 19.106], [5.304, 4.1, 23.252], [10.064, 5.168, 19.176], [1.734, 2.178, 20.636], [3.146, 9.373, 18.739], [4.189, 2.35, 22.964], [1.463, 9.349, 22.761], [9.112, 4.099, 24.771], [5.298, 0.598, 23.245], [8.288, 9.296, 18.862], [1.509, 9.668, 17.35], [1.42, 4.101, 24.726], [8.381, 6.898, 16.532], [9.437, 5.851, 22.961], [7.607, 9.397, 15.929], [2.835, 7.396, 20.342], [1.98, 5.465, 16.722], [3.122, 7.015, 16.592], [5.52, 0.769, 21.122], [10.436, 0.442, 17.171], [6.15, 4.121, 14.759], [5.404, 2.414, 15.054], [7.657, 4.414, 15.791], [2.49, 5.331, 18.675], [5.665, 2.501, 19.22], [0.248, 5.981, 16.92], [0.706, 2.262, 16.845], [7.255, 5.971, 10.816], [7.876, 0.225, 12.909], [4.333, 7.522, 11.02], [8.88, 5.215, 17.279], [9.799, 3.472, 16.92], [7.0, 10.0, 17.622], [2.909, 0.569, 14.226], [5.166, 5.844, 19.202], [8.86, 2.605, 19.618], [5.256, 0.462, 17.408], [4.731, 7.497, 15.471]]}, "structure_after_r2SCAN": {"cell_angstrom": [10.5, 10.5, 30.0], "elements": "O O Si O O Si O Si Si O O O Si O O O O O O O O O O Si O O O O O Si Si O Si Si O O O O Si O O O O Si Si O Si Si Si O O Si Si O Si O O O Si O O O Si O Si O O Si O O O Si O O Hf O O O Hf O Hf O O O O O O Hf O O Hf O O O O O Hf O Hf O Hf O Hf O Hf Hf O Hf Hf Hf O Hf O O Hf O O Hf O Hf O Hf O O O O O O O O Hf Hf O Hf O O O O Hf O Hf O O O O O Ta O O O Ta O O O O O Ta O Cs Cs Ta O Ta O O O O Ta", "tags": "101110010000011110111100011001100101111000100010100000101101001000011010121221211211122112111121122211222212222121212122112212211112111222211212111111111111111111111111", "positions_angstrom": [[7.133, 8.518, 11.563], [4.267, 9.809, 8.831], [9.478, 2.792, 10.454], [1.045, 7.906, 15.488], [7.944, 0.139, 17.588], [1.011, 0.326, 6.784], [6.202, 9.382, 6.91], [8.104, 7.132, 15.036], [4.406, 6.244, 7.252], [1.91, 1.123, 5.682], [3.037, 5.492, 7.643], [6.726, 3.792, 5.223], [10.164, 8.204, 6.671], [1.146, 6.386, 9.977], [6.686, 6.554, 14.455], [2.715, 1.431, 9.959], [8.308, 3.287, 11.48], [7.624, 4.59, 7.641], [1.85, 9.841, 10.529], [1.62, 1.235, 12.471], [10.42, 4.105, 10.562], [10.463, 1.492, 10.653], [8.337, 10.475, 7.901], [10.288, 6.881, 9.212], [7.386, 8.302, 8.949], [2.114, 3.985, 9.408], [9.323, 7.437, 13.991], [5.408, 3.419, 7.504], [9.9, 5.67, 8.206], [1.466, 0.936, 10.932], [1.5, 0.191, 13.701], [10.489, 1.35, 7.489], [3.357, 1.663, 6.209], [1.362, 4.865, 10.518], [8.288, 2.269, 6.569], [1.991, 4.704, 14.577], [2.229, 4.871, 11.889], [5.831, 8.589, 19.03], [7.679, 7.553, 10.471], [9.252, 4.658, 5.719], [2.946, 2.609, 7.49], [0.332, 9.541, 6.058], [3.778, 6.302, 13.694], [2.288, 4.052, 7.818], [7.985, 3.82, 6.251], [8.599, 2.178, 9.205], [7.047, 4.362, 11.317], [4.647, 9.438, 7.29], [2.812, 10.427, 9.295], [0.233, 6.815, 6.036], [1.908, 10.267, 8.008], [6.268, 4.406, 8.494], [8.918, 1.454, 7.807], [4.84, 5.424, 5.886], [9.48, 3.14, 19.875], [10.433, 8.205, 8.285], [0.547, 9.391, 13.357], [6.271, 3.796, 9.982], [7.622, 9.087, 7.564], [9.276, 7.238, 10.386], [4.16, 0.255, 6.437], [5.475, 5.844, 8.461], [0.397, 7.887, 14.014], [4.175, 7.852, 7.043], [10.364, 5.351, 6.674], [8.543, 8.26, 6.511], [1.026, 4.237, 6.817], [2.325, 5.66, 13.333], [1.234, 6.849, 13.11], [4.233, 2.712, 5.293], [6.306, 4.058, 12.759], [5.255, 3.833, 5.908], [3.276, 1.471, 18.947], [6.713, -0.299, 24.439], [7.066, 1.442, 20.41], [6.716, 3.2, 24.449], [1.462, -0.301, 24.44], [0.768, 1.235, 18.647], [2.757, 8.441, 24.07], [0.577, 8.584, 18.795], [6.875, 5.006, 20.284], [9.483, 1.448, 22.68], [2.634, 0.062, 16.579], [4.996, 4.593, 15.459], [4.73, 8.612, 14.981], [9.154, 6.7, 24.492], [6.761, 4.947, 22.487], [4.265, 3.206, 19.328], [5.603, 3.248, 20.864], [6.758, 8.45, 22.482], [1.52, 4.94, 20.238], [0.329, -0.253, 20.783], [5.731, 7.139, 17.014], [8.132, 6.491, 20.496], [6.762, 1.457, 22.485], [0.737, 1.056, 14.813], [4.308, 0.053, 15.439], [1.51, 4.945, 22.487], [2.76, 1.444, 24.073], [6.714, 6.702, 24.44], [7.262, 8.229, 20.47], [8.156, 3.432, 20.776], [8.009, 8.447, 24.066], [4.23, 8.443, 22.68], [0.096, -0.302, 22.966], [8.01, 1.446, 24.07], [7.736, 4.448, 18.326], [8.01, 4.947, 24.072], [2.758, 4.942, 24.075], [0.095, 6.697, 22.966], [3.903, 6.694, 24.497], [4.476, -0.151, 19.151], [3.908, 3.193, 24.499], [2.248, 2.798, 16.481], [5.344, 6.695, 22.969], [8.112, -0.374, 20.442], [4.232, 4.945, 22.686], [9.608, -0.291, 18.947], [1.461, 6.694, 24.442], [0.098, 3.198, 22.97], [0.294, 3.02, 20.852], [1.762, 8.284, 20.369], [9.154, -0.305, 24.491], [9.481, 8.449, 22.674], [5.586, 6.759, 20.713], [3.902, -0.311, 24.493], [1.512, 1.454, 22.486], [0.521, 6.64, 20.856], [2.796, 3.281, 20.691], [2.906, -0.45, 20.532], [4.546, 6.888, 18.791], [5.349, 3.197, 22.974], [10.149, 4.294, 18.934], [1.812, 1.303, 20.397], [3.222, 8.562, 18.456], [4.234, 1.447, 22.686], [1.508, 8.446, 22.483], [9.158, 3.196, 24.493], [5.344, -0.305, 22.967], [8.339, 8.383, 18.594], [1.602, 8.885, 17.092], [1.465, 3.197, 24.448], [8.607, 6.114, 16.183], [9.482, 4.948, 22.683], [7.754, 8.598, 15.659], [2.876, 6.546, 20.029], [2.148, 4.734, 16.528], [3.326, 6.332, 16.576], [5.579, -0.104, 20.847], [10.54, -0.333, 16.929], [6.159, 3.487, 14.616], [5.441, 1.734, 14.815], [7.73, 3.662, 15.557], [2.597, 4.472, 18.453], [5.738, 1.634, 18.935], [0.435, 5.246, 16.79], [0.829, 1.512, 16.681], [7.22, 5.931, 10.891], [8.182, 0.064, 13.158], [4.315, 8.274, 11.662], [9.02, 4.453, 17.038], [9.901, 2.71, 16.679], [7.044, 9.084, 17.367], [3.023, -0.217, 13.94], [5.234, 4.978, 18.889], [8.921, 1.718, 19.335], [5.324, -0.383, 17.135], [4.916, 6.763, 15.303]]}, "run_times": ["melt and quench of 2 cells with the learned potential PET-MAD, 64 runs (168 atoms): 2,110 to 6,771 s each on 4 vCPUs (AMD EPYC, Intel Xeon).", "r²SCAN relaxation, 128 runs (168 atoms): 144 to 1,174 s each on 16 vCPUs (AMD EPYC, Intel Xeon).", "HSE06 single point, 4 runs (168 atoms): 467 to 1,101 s each on 16 vCPUs (AMD EPYC)."]}